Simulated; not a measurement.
{"title": "On NiCl₂(10-14), one Ni atom takes 1 NMe₃", "sort": "ligand addition", "process": "A model of a step in thermal atomic layer etching. Materials and reagents are varied systematically, so this pair needn't be a known or workable etch.", "surface": "NiCl₂(10-14). The reacting atom is one of the top Ni atoms, chosen for its low coordination. It starts with 5 Cl as neighbours, of which no Cl is terminal.", "notation": "Each energy is that of its equation's right side less the left, so it's negative where energy is released. What isn't in square brackets is a gas. NMe₃ is trimethylamine.", "series": [{"series": "On chlorides, heavier halides and chlorinated surfaces, a metal atom takes 1 NMe₃", "what_changes": "the surface", "here": "NiCl₂(10-14)"}, {"series": "On the (10-14) face of a dichloride of the CdCl₂ type, a metal atom takes 1 NMe₃", "what_changes": "the compound", "here": "NiCl₂"}, {"series": "On NiCl₂(10-14), one Ni atom takes 1 of a neutral base", "what_changes": "the ligand", "here": "NMe₃"}, {"series": "On NiCl₂(10-14), one Ni atom takes one NMe₃ after another", "what_changes": "their number", "here": 1}], "method": {"slab": "The slab was cut from the crystal, at r²SCAN+rVV10's lattice, as a stoichiometric and nonpolar one whose ending the learned potential PET-MAD chose. Both its sides were relaxed in r²SCAN+rVV10 before its lowest atoms were held. Its ions start in high spin, all parallel. The searches for lower electronic states keep that order, and no Hubbard U is used. For this record DFT relaxed all but the 18 held atoms of the slab's 72 (Ni₂₄Cl₄₈), in a periodic cell of 12.48 by 12.48 Å at 112° (1.44 nm²) that is 27.5 Å high.", "dft": "Plane-wave PAW DFT in our DFT code, with a cutoff of 570 eV (around which the plane waves fade out), the Γ point alone, Gaussian smearing of 0.02 eV and a dipole correction. Each gas is one molecule in a box, at the same cutoff. Structures were converged on r²SCAN+rVV10's own forces, to 0.03 eV/Å unless a doubt says otherwise, by our optimiser, in which a learned potential only chooses the next point. Each energy is then a single point with a search for lower electronic states, magnetic ones included. The values in HSE06-D3(BJ), rev-vdW-DF2, RPBE and ωB97M-V are such single points on r²SCAN+rVV10's structures, and not those methods' own minima or saddles. RPBE has no dispersion term, so can put a state that dispersion binds, as it does a large adsorbed molecule, far too high.", "search": "Each changed surface was searched with the potential PET-MAD-S 1.6, learned from r²SCAN without spin, with D3(BJ) added, in 144 to 480 relaxations from random starts, short hot dynamics, ligands placed anew and hops of anions. That potential was shown Mg in place of Ni, and Zn for the reacting atom. The lowest forms were then annealed and ranked again by a second learned potential, for further starts. Only forms in which every ligand is whole and bonded to the reacting atom, and no other metal atom has moved by over 1.6 Å, were counted. Those counts include a deeper search, from new starts and with more moves of anions, for the surface without its Ni atom and 2 Cl. The vacancy was also searched without the limit on moves, which gained 0.1 eV at most. Molecules' shapes and spins were searched with the learned potential OrbMol-v2. DFT relaxed the lowest one or few of each, and its own lowest is given. A lower form may exist.", "crystal": "The bulk crystal is NiCl₂ in the space group R-3m, relaxed in r²SCAN+rVV10, with a 7×7×7 mesh of k-points. It starts as a ferromagnet, and its largest moment in μB ends at 1.7 in HSE06-D3(BJ), 1.5 in RPBE, 1.4 in rev-vdW-DF2, 1.6 in r²SCAN+rVV10 and 1.7 in ωB97M-V."}, "known_errors": ["This sort of step hasn't been checked against measurements on surfaces.", "A search with twice the effort and another seed led DFT to a form of one of the changed surfaces over 0.1 eV lower in 11 of 46 repeated cases (by up to 1.33 eV). Those repeats were made without any deeper search. On halides, slabs with 1.5 to 2.1 times the atoms changed 12 cases' energies by 0.076 eV on average (2.1% of their mean size), and by at most 0.22. VASP, on the same structures and where it found the same total moments, changed 26 cases' energies by 0.035 eV on average (1.3% of their mean size), and by at most 0.18. A finer k-mesh changed 24 cases' energies by 0.007 eV on average (0.2% of their mean size), and by at most 0.08.", "With two or more ligands on the atom, one search alone can miss a far lower form. ", "Molecules and crystals passed our check of the changes between like cases, against measured or tabulated enthalpies, which include the vibrations that these energies lack. r²SCAN+rVV10's mean errors, with their shares of the enthalpies' mean size, were 0.17 eV (5%) for 19 sublimations of halides, 0.10 eV (9%) for 13 gaseous dimers and adducts, 0.31 eV (33%) for 9 gas reactions that each exchange two to four F for Cl (half of it from InF₃ alone) and 0.33 eV (35%) for 4 reactions that form gaseous acetylacetonates. In the first two groups its values mostly lie above the enthalpies. On r²SCAN+rVV10's structures the four shares were 4, 8, 50 and 52% in HSE06-D3(BJ); 11, 10, 39 and 46% in rev-vdW-DF2; 43, 42, 41 and 53% in RPBE; 4, 5, 35 and 24% in ωB97M-V.", "Energies are electronic ones, extrapolated to no smearing, with no zero-point, thermal or entropy terms and no spin–orbit coupling. They hold for this slab and coverage, and the slab's size wasn't varied for this case.", "These are differences between minima. No barrier was calculated, nor any decomposition of the ligands, and each gas is the one written molecule, though some would condense or form larger ones."], "values": [{"quantity": "energy to take up the last ligand", "definition": "[the starting surface] + NMe₃ → [the surface with 1 NMe₃ on its Ni atom]", "eV": {"r²SCAN+rVV10": -1.29, "HSE06-D3(BJ)": -1.17, "rev-vdW-DF2": -1.16, "RPBE": -0.29, "ωB97M-V": -1.33}, "agreement": "The 4 methods with dispersion agree on the sign, and span 0.17 eV, or 13% of r²SCAN+rVV10's value. RPBE, without dispersion, has the same sign as r²SCAN+rVV10."}, {"quantity": "energy for the atom to leave with its ligands", "definition": "[the surface with 1 NMe₃ on its Ni atom] → [the surface without its Ni atom and 2 Cl] + NiCl₂(NMe₃)", "eV": {"r²SCAN+rVV10": 3.23, "HSE06-D3(BJ)": 3.08, "rev-vdW-DF2": 2.73, "RPBE": 0.91, "ωB97M-V": 3.34}, "agreement": "The 4 methods with dispersion agree on the sign, and span 0.61 eV, or 19% of r²SCAN+rVV10's value. RPBE, without dispersion, has the same sign as r²SCAN+rVV10."}, {"quantity": "energy for the atom to leave as its plain halide", "definition": "[the starting surface] → [the surface without its Ni atom and 2 Cl] + NiCl₂", "eV": {"r²SCAN+rVV10": 3.42, "HSE06-D3(BJ)": 3.31, "rev-vdW-DF2": 2.75, "RPBE": 1.39, "ωB97M-V": 3.47}, "agreement": "The 4 methods with dispersion agree on the sign, and span 0.72 eV, or 21% of r²SCAN+rVV10's value. RPBE, without dispersion, has the same sign as r²SCAN+rVV10."}, {"quantity": "energy of the whole removal from this site", "definition": "[the starting surface] + NMe₃ → [the surface without its Ni atom and 2 Cl] + NiCl₂(NMe₃)", "eV": {"r²SCAN+rVV10": 1.94, "HSE06-D3(BJ)": 1.91, "rev-vdW-DF2": 1.57, "RPBE": 0.62, "ωB97M-V": 2.01}, "agreement": "The 4 methods with dispersion agree on the sign, and span 0.44 eV, or 23% of r²SCAN+rVV10's value. RPBE, without dispersion, has the same sign as r²SCAN+rVV10."}, {"quantity": "energy of the whole removal from the bulk crystal", "definition": "[one Ni atom's share of the bulk crystal] + NMe₃ → NiCl₂(NMe₃)", "eV": {"r²SCAN+rVV10": 1.13, "HSE06-D3(BJ)": 1.17, "rev-vdW-DF2": 0.85, "RPBE": 0.12, "ωB97M-V": 1.17}, "agreement": "The 4 methods with dispersion agree on the sign, and span 0.32 eV, or 28% of r²SCAN+rVV10's value. RPBE, without dispersion, has the same sign as r²SCAN+rVV10."}], "states": {"about": "All of these are r²SCAN+rVV10's, unless a key names another method. An atom's number is its place in the cell, and a bonded neighbour is any atom within about 1.3 times the sum of the covalent radii. Atoms' moments are Hirshfeld's. A slab's gap and edges are those of the whole thin slab at its k-points, surface states and underside included, so they aren't the material's own. Where a molecule has no bound empty level, its LUMO is a state of its box. The dipole is the whole cell's, and is positive where its positive end is on top. Numbers differ from state to state. Positions are those of the reacting atom, its ligands and their bonded neighbours, or of the atoms around a vacancy, with the vacuum along +z.", "each": [{"state": "the starting surface", "formula": "Ni₂₄Cl₄₈", "bonded_neighbours_Å": {"Ni23": "Cl61 2.30, Cl66 2.30, Cl48 2.32, Cl58 2.41, Cl57 2.41"}, "bonds_that_tie_it_to_the_surface_Å": {"Ni23": [2.3, 2.3, 2.32, 2.41, 2.41]}, "bader_charges_e": {"Ni23": 1.11}, "moments_muB": {"cell": 48.0, "Ni23": 1.62, "sizes on the other Ni": "1.59 to 1.62"}, "gap_eV": {"r²SCAN+rVV10": 1.77, "HSE06-D3(BJ)": 3.66}, "band_edges_from_the_vacuum_eV": {"r²SCAN+rVV10": {"highest_filled": -6.74, "lowest_empty": -4.97}, "HSE06-D3(BJ)": {"highest_filled": -7.54, "lowest_empty": -3.88}}, "dipole_e_Å": 0.0, "positions_Å": "Ni23 9.66 1.98 13.49; Cl48 9.74 2.10 11.17; Cl57 9.17 4.34 13.56; Cl58 12.03 2.41 13.56; Cl61 10.26 -0.20 13.86; Cl66 7.41 1.73 13.87"}, {"state": "the surface with 1 NMe₃ on its Ni atom", "formula": "Ni₂₄C₃H₉NCl₄₈", "other_starts_relaxed_by_dft_lie_higher_by_eV": [0.03], "bonded_neighbours_Å": {"Ni23": "N73 2.16, Cl61 2.36, Cl66 2.36, Cl58 2.45, Cl57 2.47, Cl48 2.57"}, "bonds_that_tie_it_to_the_surface_Å": {"Ni23": [2.36, 2.36, 2.45, 2.47, 2.57]}, "ligands'_bonds_to_metal_atoms_Å": ["NMe₃: N73–Ni23 2.16"], "rise_from_its_starting_place_Å": 0.37, "bader_charges_e": {"Ni23": 1.12, "N73": -1.03, "sum over the ligands": 0.15}, "moments_muB": {"cell": 48.0, "Ni23": 1.6, "sizes on the other Ni": "1.59 to 1.62"}, "gap_eV": {"r²SCAN+rVV10": 1.67, "HSE06-D3(BJ)": 3.55}, "band_edges_from_the_vacuum_eV": {"r²SCAN+rVV10": {"highest_filled": -5.84, "lowest_empty": -4.17}, "HSE06-D3(BJ)": {"highest_filled": -6.66, "lowest_empty": -3.11}}, "dipole_e_Å": 0.73, "positions_Å": "Ni23 9.69 2.01 13.86; Cl48 9.74 2.11 11.29; Cl57 9.15 4.40 13.56; Cl58 12.09 2.41 13.55; Cl61 10.30 -0.26 13.77; Cl66 7.35 1.75 13.78; N73 9.75 2.03 16.02; C74 8.87 0.97 16.56; C75 9.29 3.33 16.55; C76 11.12 1.79 16.53; H77 7.85 1.16 16.27; H78 8.95 0.96 17.66; H79 9.18 0.01 16.17; H80 9.30 3.30 17.65; H81 9.94 4.12 16.20; H82 8.28 3.52 16.21; H83 11.47 0.83 16.15; H84 11.78 2.58 16.20; H85 11.10 1.76 17.62"}, {"state": "NMe₃", "formula": "C₃H₉N", "bader_charges_e": {"N1": -1.03}}, {"state": "the surface without its Ni atom and 2 Cl", "formula": "Ni₂₃Cl₄₆", "other_starts_relaxed_by_dft_lie_higher_by_eV": [0.0, 1.11], "bonded_neighbours_Å": {"Cl47": "Ni19 2.32, Ni16 2.32", "Cl57": "Ni23 2.20, Ni19 2.41", "Cl56": "Ni22 2.20, Ni16 2.41", "Ni23": "Cl57 2.20, Cl59 2.24, Cl60 2.29, Cl58 2.30", "Ni22": "Cl56 2.20, Cl63 2.24, Cl54 2.29, Cl45 2.29", "Cl59": "Ni23 2.24, Ni17 2.34", "Ni21": "Cl52 2.36, Cl53 2.37, Cl55 2.38, Cl58 2.40, Cl33 2.40, Cl60 2.44", "Ni17": "Cl61 2.29, Cl33 2.32, Cl59 2.34, Cl48 2.39, Cl60 2.41"}, "moments_muB": {"cell": 46.0, "sizes on the other Ni": "1.59 to 1.64"}, "gap_eV": {"r²SCAN+rVV10": 1.41, "HSE06-D3(BJ)": 3.27}, "dipole_e_Å": 0.2, "positions_Å": "Ni17 15.47 -1.84 13.50; Ni21 15.00 0.59 11.11; Ni22 6.77 4.25 13.47; Ni23 12.85 0.17 13.47; Cl47 9.73 2.09 11.12; Cl56 8.97 4.28 13.61; Cl57 12.05 2.21 13.61; Cl59 13.18 -2.00 13.97"}, {"state": "NiCl₂(NMe₃)", "formula": "NiC₃H₉NCl₂", "other_starts_relaxed_by_dft_lie_higher_by_eV": [0.2], "bonded_neighbours_Å": {"Ni1": "N4 2.03, Cl3 2.11, Cl2 2.12"}, "bader_charges_e": {"Ni1": 1.03, "Cl2": -0.61, "Cl3": -0.61, "N4": -1.04}, "moments_muB": {"molecule": 2.0, "Ni1": 1.59, "Cl2": 0.15, "Cl3": 0.15}, "homo_lumo_gap_eV": {"r²SCAN+rVV10": 1.69, "HSE06-D3(BJ)": 3.78}, "positions_Å": "Ni1 7.07 8.63 8.42; Cl2 6.33 7.15 9.74; Cl3 6.74 9.73 6.65; N4 9.09 8.51 8.63; C5 9.77 9.68 8.04; C6 9.48 7.29 7.90; C7 9.46 8.39 10.05; H8 9.51 9.77 6.99; H9 10.85 9.57 8.15; H10 9.45 10.58 8.56; H11 8.97 6.43 8.33; H12 9.20 7.39 6.85; H13 10.57 7.14 7.97; H14 10.54 8.29 10.15; H15 8.97 7.51 10.47; H16 9.12 9.27 10.59"}, {"state": "NiCl₂", "formula": "NiCl₂", "bonded_neighbours_Å": {"Ni1": "Cl3 2.04, Cl2 2.04"}, "bader_charges_e": {"Ni1": 0.99, "Cl3": -0.49}, "moments_muB": {"molecule": 2.0, "Ni1": 1.55, "Cl2": 0.22, "Cl3": 0.22}}]}, "run_times": ["r²SCAN+rVV10 relaxation in our DFT code, with the learned potential PET-MAD choosing the steps, 9 runs (69 to 85 atoms): 149 to 242 s each on 16 vCPUs (AMD EPYC).", "r²SCAN+rVV10 single point in our DFT code, with a search for lower electronic states, 9 runs (69 to 85 atoms): 85 to 244 s each on 16 vCPUs (AMD EPYC, AMD EPYC 9755, Intel Xeon).", "search for low forms with the learned potential PET-MAD and D3(BJ), 3 runs (69 to 85 atoms): 688 to 751 s each on 16 vCPUs (AMD EPYC, Intel Xeon).", "search for low forms with the learned potential PET-MAD and D3(BJ), 3 runs (69 to 72 atoms): 618 to 865 s each on 32 vCPUs (AMD EPYC, Intel Xeon).", "rev-vdW-DF2 single point in our DFT code, with a search for lower electronic states, 4 runs (69 to 85 atoms): 80 to 119 s each on 16 vCPUs (AMD EPYC).", "RPBE single point in our DFT code, with a search for lower electronic states, 4 runs (69 to 85 atoms): 42 to 77 s each on 16 vCPUs (AMD EPYC).", "HSE06-D3(BJ) single point in our DFT code, with a search for lower electronic states, 3 runs (69 to 72 atoms): 21 to 25 s each on one H200.", "ωB97M-V single point in our DFT code, with a search for lower electronic states, 3 runs (69 to 72 atoms): 49 to 63 s each on one H200.", "anneals by molecular dynamics, and relaxations with a learned potential, and not DFT, 3 runs (69 to 85 atoms): 61 to 121 s each on one shared H100.", "HSE06-D3(BJ) single point in our DFT code, with a search for lower electronic states (85 atoms): 868 s on 16 vCPUs (Intel Xeon).", "ωB97M-V single point in our DFT code, with a search for lower electronic states (85 atoms): 2,325 s on 16 vCPUs (AMD EPYC).", "search for a molecule's low forms with the learned potential OrbMol-v2, 3 runs (3 to 16 atoms): 15 to 71 s each on 8 vCPUs (AMD EPYC).", "r²SCAN+rVV10 relaxation of a molecule in our DFT code, with the learned potential OrbMol-v2 choosing the steps, 4 runs (3 to 16 atoms): 27 to 193 s each on 16 vCPUs (AMD EPYC, Intel Xeon).", "r²SCAN+rVV10 single point of a molecule in our DFT code, with a search for lower electronic states, 3 runs (3 to 16 atoms): 40 to 594 s each on 8 vCPUs (AMD EPYC, Intel Xeon).", "rev-vdW-DF2 single point of a molecule in our DFT code, with a search for lower electronic states, 2 runs (3 to 13 atoms): 22 to 54 s each on 8 vCPUs (AMD EPYC).", "RPBE single point of a molecule in our DFT code, with a search for lower electronic states, 2 runs (3 to 13 atoms): 11 to 25 s each on 8 vCPUs (AMD EPYC).", "HSE06-D3(BJ) single point of a molecule in our DFT code, with a search for lower electronic states (13 atoms): 30 s on 8 vCPUs (AMD EPYC).", "ωB97M-V single point of a molecule in our DFT code, with a search for lower electronic states (13 atoms): 89 s on 8 vCPUs (AMD EPYC).", "r²SCAN+rVV10 single point of a molecule in our DFT code, with a search for lower electronic states (16 atoms): 184 s on 16 vCPUs (AMD EPYC).", "rev-vdW-DF2 single point of a molecule in our DFT code, with a search for lower electronic states (16 atoms): 61 s on 16 vCPUs (AMD EPYC).", "RPBE single point of a molecule in our DFT code, with a search for lower electronic states (16 atoms): 65 s on 16 vCPUs (Intel Xeon).", "HSE06-D3(BJ) single point of a molecule in our DFT code, with a search for lower electronic states (16 atoms): 113 s on 16 vCPUs (AMD EPYC).", "ωB97M-V single point of a molecule in our DFT code, with a search for lower electronic states (16 atoms): 361 s on 16 vCPUs (AMD EPYC).", "HSE06-D3(BJ) single point of a molecule in our DFT code, with a search for lower electronic states (3 atoms): 13 s on one H200.", "ωB97M-V single point of a molecule in our DFT code, with a search for lower electronic states (3 atoms): 22 s on one H200.", "r²SCAN+rVV10 single point of the bulk crystal in our DFT code, with a search for lower electronic states (3 atoms): 4 s on 16 vCPUs (AMD EPYC).", "rev-vdW-DF2 single point of the bulk crystal in our DFT code, with a search for lower electronic states (3 atoms): 5 s on 16 vCPUs (AMD EPYC).", "RPBE single point of the bulk crystal in our DFT code, with a search for lower electronic states (3 atoms): 4 s on 16 vCPUs (AMD EPYC).", "HSE06-D3(BJ) single point of the bulk crystal in our DFT code, with a search for lower electronic states (3 atoms): 46 s on 16 vCPUs (AMD EPYC).", "ωB97M-V single point of the bulk crystal in our DFT code, with a search for lower electronic states (3 atoms): 14 s on one H200."]}